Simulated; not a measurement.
{"fragment": "C2H6", "formula": "C2H6", "face": "β-Mo₂N(001)", "about": "Part of a network of reactions for the thermal atomic layer deposition of Mo2N on itself. The slab was cut from the crystal at rev-vdW-DF2's lattice (a = 4.244, c = 7.987 Å), and is 10.3 Å thick, with its lowest 67% of atoms held and Mo and N outermost. In rev-vdW-DF2 it had the lowest surface energy of 12 endings with the film's own formula, of 8 low-index faces that aren't polar, each in its smallest cell. In rev-vdW-DF2's tests of this slab with Cl, CO and an adatom, a finer k-mesh than the energies' moved an energy of adsorption by up to 0.03 eV (1.3%), a wider cell (where the site was the same) by 0.01 eV (0.4%), and more held layers by 0.01 eV (0.6%), where the percentages are of those energies' mean size. In rev-vdW-DF2 3.5% of the bulk crystal's phonon modes are imaginary, down to 125i cm⁻¹, so it may distort, though this slab didn't. By that functional's static energies this ending would take up more N wherever the film is stable, so a lone fragment here binds to a face that would probably be partly covered. Vibrations are taken on a rigid slab, so by the reduced mass the stretch of a bond to one of its N, other than H's, can be a quarter or more too low. The film is taken to be this form of the crystal, though it may grow in another, or be amorphous.", "method": "Plane-wave PAW DFT. rev-vdW-DF2 made the structures and vibrations, from starts that learned potentials proposed, and r²SCAN+rVV10, optB88-vdW and RPBE are single points on those structures. optB88-vdW is close kin to rev-vdW-DF2, so their agreement shows little, and RPBE has no dispersion, so it binds large fragments too weakly. A star marks what is adsorbed. Each fragment is alone in its cell on a clean face, where a film that grows is crowded and rough. Energies are electronic, with no zero-point energy unless they say so. The slab is Mo72N36, with its lowest 72 atoms held, in a cell of 1.08 nm² by 27.5 Å, with a dipole correction. Its k-mesh is 2×2 shifted for structures and 3×3 shifted for energies, which are extrapolated from a Gaussian smearing of 0.2 eV. Each energy had a search for lower electronic states. rev-vdW-DF2's also tested for a magnet, and the other methods have spin only where it found one. Free molecules and solids were relaxed in rev-vdW-DF2 too, in cells and meshes of their own, and each method has one cutoff for them and the slab. Atoms count as bonded within 1.22 times the sum of their covalent radii plus 0.1 Å, and hollows of different stacking aren't told apart. Wavenumbers are with the slab held still, so by the reduced mass the stretch of a bond to one of its atoms is too low, by up to about half where that atom is much the lighter.", "search": "The learned potential PET-MAD relaxed 40 starts, which were made by docking it at random sites. It then tried 16 changes to the lowest. Another learned potential relaxed 96 more starts. DFT relaxed 5 of the proposed structures.", "known_errors": ["Against 9 binding energies of H, O and small molecules on Ru, Rh and Ir, derived from measurements, the mean absolute error was 0.33 eV (29% of the mean size) in rev-vdW-DF2, 0.49 (43%) in r²SCAN+rVV10, 0.33 (29%) in optB88-vdW and 0.29 (25%) in RPBE. In rev-vdW-DF2, all of them were too strong. RPBE's error is mostly that of NH₃ and two alkanes, which it binds too weakly or not at all. In rev-vdW-DF2, 7 differences between them of over 0.2 eV (0.61 on average) were 25% off, and 100% had the right sign. So rev-vdW-DF2 missed our pass mark (0.2 eV and 25%, with differences under 50% off and 85% right in sign). Trends between faces are barely tested. No measured case had a halogen, a precursor or a large ligand, or was on Mo or a compound.", "A random 75 early fragments were searched again, about three times as hard and from another seed. In rev-vdW-DF2 that found a state over 0.1 eV lower (3% of a mean formation energy) in 6 of them, by at most 0.8 eV. The larger ones among them had had about 50 to 65 starts on PET-MAD, where later ones have 112."], "adsorption_energy_eV": {"reaction": "C2H6(g) → C2H6*", "rev-vdW-DF2": -0.33, "r²SCAN+rVV10": -0.43, "optB88-vdW": -0.38, "RPBE": 0.25, "range": "0.68 eV, 196% of their mean size (0.10 eV without RPBE)", "signs": "differ, but only by RPBE's"}, "formation_energy_eV": {"reaction": "2 CH4(g) → C2H6* + H2(g)", "rev-vdW-DF2": 0.38, "r²SCAN+rVV10": 0.37, "optB88-vdW": 0.33, "RPBE": 1.07, "range": "0.74 eV, 138% of their mean size (0.05 eV without RPBE)", "signs": "agree"}, "desorption": {"about": "Whole, by detailed balance with an ideal gas, assuming that every collision sticks with no barrier, on 15 sites a nm². It may react sooner. The adsorbate's atoms vibrate harmonically on a rigid slab, with imaginary modes and those under 50 cm⁻¹ raised to that, which understates the entropy of what is loosely bound.", "°C": [200, 300, 400], "rev-vdW-DF2_zero_point_change_on_adsorbing_eV": 0.0, "free_energy_of_adsorption_at_10_Pa_eV": {"rev-vdW-DF2": [0.69, 0.9, 1.1], "r²SCAN+rVV10": [0.59, 0.79, 1.0], "optB88-vdW": [0.64, 0.85, 1.05]}, "log10_rate_constant_per_s": {"rev-vdW-DF2": [11.5, 12.0, 12.3], "r²SCAN+rVV10": [10.4, 11.1, 11.5], "optB88-vdW": [11.0, 11.6, 11.9], "range": [1.1, 0.9, 0.8]}, "unbound_at_this_structure_or_too_weakly_bound_for_a_rate_in": ["RPBE"]}, "in_rev-vdW-DF2": {"bonded": "no bond to the slab", "bonds_to_the_slab_Å": "none, and the nearest contact is 2.24 Å", "own_bonds_Å": {"C1–H2": 1.1, "C1–H3": 1.12, "C1–H4": 1.1, "C1–C5": 1.52, "C5–H6": 1.1, "C5–H7": 1.1, "C5–H8": 1.11}, "bader_charge_e": -0.04, "bader_charges_e": {"C1": 0.01, "H2": 0.0, "H3": -0.07, "H4": 0.02, "C5": 0.04, "H6": 0.01, "H7": 0.0, "H8": -0.04}, "work_function_eV": {"clean": 4.15, "with_it": 3.75}, "largest_move_of_a_slab_atom_Å": 0.03, "wavenumbers_cm-1": "52 62 92 95 113 208 370 767 802 990 1125 1173 1321 1349 1410 1416 1433 1476 2715 2839 2960 2974 3000 3021", "structure_Å": "C1 0.00 0.00 2.70; H2 1.03 0.20 2.39; H3 -0.72 0.38 1.93; H4 -0.21 0.64 3.57; C5 -0.23 -1.47 3.00; H6 0.33 -1.79 3.89; H7 -1.30 -1.69 3.18; H8 0.11 -2.11 2.16"}, "run_times": ["a search for a fragment's poses with the learned potential PET-MAD (116 atoms): 176 s on 16 vCPUs (AMD EPYC).", "relaxations with a learned potential, and not DFT (116 atoms): 15 s on one shared H100.", "rev-vdW-DF2 relaxation of a slab, 6 runs (108 to 116 atoms): 56 to 1,677 s each on 16 vCPUs (AMD EPYC, Intel Xeon).", "rev-vdW-DF2 single point on a slab, with a search for lower electronic states, 3 runs (108 to 116 atoms): 31 to 1,487 s each on 16 vCPUs (AMD EPYC, Intel Xeon).", "r²SCAN+rVV10 single point on a slab, with a search for lower electronic states, 2 runs (108 to 116 atoms): 227 to 678 s each on 16 vCPUs (AMD EPYC, Intel Xeon).", "optB88-vdW single point on a slab, with a search for lower electronic states, 2 runs (108 to 116 atoms): 83 to 95 s each on 16 vCPUs (AMD EPYC, Intel Xeon).", "RPBE single point on a slab, with a search for lower electronic states, 2 runs (108 to 116 atoms): 122 to 139 s each on 16 vCPUs (AMD EPYC, Intel Xeon).", "rev-vdW-DF2 force constants of an adsorbate by finite differences in the DFT code, 2 runs (116 atoms): 459 to 498 s each on 16 vCPUs (AMD EPYC)."]}